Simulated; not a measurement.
{"formula": "Sc2HfIr3Ge3", "space_group": "Amm2", "property": "electric field gradients and quadrupole couplings", "method": {"name": "r²SCAN", "program": "dft", "known_error": "These runs use's own PAW data, which differ from the ground state's."}, "notes": ["The gradients are for atoms at rest. Vzz is the tensor's principal value of largest size. A coupling is the size of eQVzz/h, for the isotope's tabulated quadrupole moment Q (Stone, IAEA, INDC(NDS)-0833, 2021). A site's number counts its element's sites in the structure's order.", "Spin–orbit coupling is left out, which can move the gradients at and beside Hf and Ir. In our tests it moved some heavy elements' by next to nothing, and Bi's in Bi₂Se₃ by over half."], "caution": "Some of these results are doubtful; see the notes after them.", "values": {"sites": {"Sc": {"Vzz_1e21_V_per_m2": -0.93, "asymmetry": 0.37, "isotope": "45Sc", "quadrupole_coupling_size_MHz": 4.95, "highest_NQR_line_MHz": 1.05}, "Hf": {"Vzz_1e21_V_per_m2": -5.04, "asymmetry": 0.06, "isotope": "177Hf", "quadrupole_coupling_size_MHz": 410, "highest_NQR_line_MHz": 87.9}, "Ir1": {"Vzz_1e21_V_per_m2": 2.03, "asymmetry": 0.43, "Vzz_axis": "along a", "isotope": "191Ir", "quadrupole_coupling_size_MHz": 40.1, "highest_NQR_line_MHz": 20.6}, "Ir2": {"Vzz_1e21_V_per_m2": 4.94, "asymmetry": 0.7, "Vzz_axis": "along a", "isotope": "191Ir", "quadrupole_coupling_size_MHz": 97.4, "highest_NQR_line_MHz": 52.5}, "Ge1": {"Vzz_1e21_V_per_m2": -6.1, "asymmetry": 0.05, "isotope": "73Ge", "quadrupole_coupling_size_MHz": 28.9, "highest_NQR_line_MHz": 4.82}, "Ge2": {"Vzz_1e21_V_per_m2": -3.27, "asymmetry": 0.57, "isotope": "73Ge", "quadrupole_coupling_size_MHz": 15.5, "highest_NQR_line_MHz": 2.51}}}, "structure": {"cell": {"a": 3.92, "b": 11.423, "c": 6.587}, "sites": [["Sc", "4d", 0, 0.2122, 0], ["Hf", "2a", 0, 0, 0.3632], ["Ir", "2b", 0.5, 0, 0.0356], ["Ir", "4e", 0.5, 0.1213, 0.6631], ["Ge", "2a", 0, 0, 0.7911], ["Ge", "4e", 0.5, 0.1685, 0.2873]], "relaxed_in": "r²SCAN", "starting_structure": "a calculated one from the Open Quantum Materials Database"}, "ground_state": {"method": "r²SCAN", "program": "dft", "energy_above_hull_meV_per_atom": 0, "magnetic_order": "none"}, "notes_on_the_results": {"notes": ["By Löwdin's projections in the DFT code, Ir1's d orbitals hold 8.05 electrons, and dxy + dx²−y² − (dxz + dyz)/2 − dz² is −0.18, with z along the axis of Vzz; Ir2's d orbitals hold 8.06 electrons, and dxy + dx²−y² − (dxz + dyz)/2 − dz² is −0.19, with z along the axis of Vzz. These counts move charge from anions to cations, so they compare only between sites with like neighbours, and to about 0.03 electron. A positive imbalance makes Vzz more positive, but uneven p orbitals, which aren't counted, often outweigh it.", "The gradient at Ir1 and Ir2 is less sure than the known error says.", "At Sc, Hf, Ge1 and Ge2, a coarser mesh of k-points may change the gradient by up to a quarter, or by 0.04 × 10²¹ V/m² where it is small."]}, "run_times": {"this_property": ["r²SCAN single point with electric field gradients (9 atoms, 2,720 k-points): 5.4 min on 4 vCPUs (Intel Xeon).", "r²SCAN single point with electric field gradients on a coarser k-mesh as a check (9 atoms, 1,280 k-points): 3.1 min on 4 vCPUs (Intel Xeon).", "r²SCAN single point (9 atoms, 648 k-points): 60 s on 4 vCPUs (AMD EPYC).", "Together these used 38 vCPU-minutes."]}}